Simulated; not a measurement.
{"formula": "Bi2CdS4", "space_group": "C2/m", "property": "relaxed structure and ground state", "method": {"name": "r²SCAN+rVV10", "program": "dft", "spin_orbit_shift_from": {"band gap": "r²SCAN+rVV10+SOC", "formation energy": "r²SCAN+rVV10+SOC"}, "in_general": "The crystal is relaxed with density functional theory in a plane-wave PAW code, using r²SCAN+rVV10, with spin. That is r²SCAN, a meta-GGA functional, with the nonlocal rVV10 term for dispersion forces. DFT starts from a learned potential's guess (PET-MAD or PET-OMat) where that lies near the starting structure, and from the starting structure too where the guess goes far. A few collinear magnetic orders are tried wherever a moment survives, and the relaxation keeps the starting symmetry unless such an order lowers it. All this is at 0 K, for perfectly ordered crystals, without zero-point energy, spin–orbit coupling or a Hubbard U."}, "values": {"volume_Å3_per_atom": 24.38, "density_g_per_cm3": 6.41, "formation_energy_eV_per_atom": -0.55, "cohesive_energy_eV_per_atom": 3.23, "band_gap_eV": 1.62, "least_direct_gap_eV": 1.78, "formation_energy_with_spin_orbit_eV_per_atom": -0.458, "band_gap_with_spin_orbit_eV": 1.17, "magnetic_order": "none"}, "structure": {"cell": {"a": 13.032, "b": 3.976, "c": 14.695, "beta": 116.31}, "sites": [["Bi", "4i", 0.2157, 0, 0.3683], ["Bi", "4i", 0.3485, 0, 0.1414], ["Cd", "2a", 0, 0, 0], ["Cd", "2c", 0, 0, 0.5], ["S", "4i", 0.0054, 0, 0.1762], ["S", "4i", 0.1761, 0, 0.6828], ["S", "4i", 0.3348, 0, 0.9573], ["S", "4i", 0.3933, 0, 0.5565]], "relaxed_in": "r²SCAN+rVV10", "starting_structure": "a calculated one from the Open Quantum Materials Database", "before_relaxation": {"space_group": "C2/m", "cell": {"a": 13.383, "b": 4.022, "c": 14.665, "beta": 116.51}, "sites": [["Bi", "4i", 0.2178, 0, 0.3686], ["Bi", "4i", 0.3482, 0, 0.1395], ["Cd", "2a", 0, 0, 0], ["Cd", "2c", 0, 0, 0.5], ["S", "4i", 0.0026, 0, 0.1753], ["S", "4i", 0.1722, 0, 0.6798], ["S", "4i", 0.332, 0, 0.9537], ["S", "4i", 0.389, 0, 0.5576]]}}, "notes_on_the_results": {"notes": ["Relaxed Bi₂CdS₄: space group C2/m, 14 atoms in the primitive cell, 24.38 Å³ per atom, 6.41 g/cm³", "Neighbours: Bi1 has 6 S at 2.71 to 2.94 Å [BiS₆ octahedron, angles 85 to 96°]. Bi2 has 7 S (5 at 2.63 to 2.95 and 2 at 3.39 Å). Cd1 and Cd2 have 6 S at 2.56 to 2.79 Å [CdS₆ octahedron, angles 84 to 96°]. S1 has 1 Cd at 2.56 Å and 3 Bi (2 at 2.73 and 1 at 2.94 Å). S2 has 1 Cd at 2.65 Å and 4 Bi (2 at 2.73 and 2 at 3.39 Å). S3 has 3 Bi (1 at 2.63 and 2 at 2.95 Å) and 2 Cd at 2.79 Å. S4 has 3 Bi (1 at 2.71 and 2 at 2.93 Å) and 2 Cd at 2.76 Å. The shortest Bi–Cd distance is 3.88 Å, Bi–Bi 3.98 Å and Cd–Cd 3.98 Å.", "Formation energy: −0.550 eV per atom, from rhombohedral Bi (space group R-3m), hcp Cd (space group P6_3/mmc) and orthorhombic S₈ (space group Fddd).", "Magnetism: no moments survive from a start with parallel spins.", "Band gap (r²SCAN+rVV10): 1.62 eV, indirect, from a point near k = (0.01, 0.19, 0.01) to a point near k = (0.67, 0, 0). The least direct gap is 1.78 eV, at a point near k = (0.67, 0, 0). Here k is in the reciprocal axes of the conventional cell.", "Band gap in r²SCAN+rVV10, with spin–orbit coupling: 1.17 eV, against 1.62 eV without it. With it the least direct gap is 1.35 eV.", "In r²SCAN+rVV10 the coupling raises the formation energy by 0.092 eV per atom, to −0.458."]}, "run_times": {"this_calculation": ["The learned potential PET-MAD, first guess at the structure, which DFT may not use (14 atoms): 14 s on 4 vCPUs (AMD EPYC).", "r²SCAN+rVV10 single point, 2 runs (14 atoms): 7 s (144 k-points) and 14 s (36 k-points, spin-polarised) on 16 vCPUs.", "r²SCAN+rVV10 single point (14 atoms, 25 k-points): 5 s on 4 vCPUs (AMD EPYC).", "r²SCAN+rVV10 relaxation (14 atoms, 36 k-points, 8 steps): 15 s on 16 vCPUs (Intel Xeon).", "r²SCAN+rVV10 single point with band energies, 3 runs (14 atoms, 36 k-points): from 9 s (bands at 30 k-points) to 14 s (bands at 100 k-points) on 16 vCPUs, summing to 33 s.", "r²SCAN+rVV10+SOC single point with band energies, 2 runs (14 atoms, 25 k-points): 7 s (with a search for the band edges over many further k-points) and 9 s (bands at 13 k-points) on 16 vCPUs (AMD EPYC).", "Together these used 24 vCPU-minutes."]}}